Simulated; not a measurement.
{"formula": "CaBi2SnO6", "space_group": "R3", "property": "orbital make-up of the electronic states", "method": {"name": "r²SCAN, with Löwdin's projections of the states", "program": "our DFT code", "known_error": "In our tests on 61 crystals, our DFT code and VASP agreed within 0.05 eV on a centre and 1 point on a share nine times in ten, but another choice of orbitals often changes a share by 10 to 60% of itself, and typically moves a centre by 0.1 eV, or by 0.3 for an early metal's d and 0.7 for a metal's p."}, "notes": ["Our DFT code projects the states on free atoms' orbitals, made orthogonal by Löwdin's method, and our own script averages over energy, so counts and shares are approximate.", "A shell's centre is the mean energy of the middle 80% of its filled states, over all its element's atoms, and its marks are the means around their 10% and 90% points. Its count includes its share of the bonds, so a formally empty shell has one too.", "What a shell has below the lowest energy that is counted, as in the 2s bands of N, O and F, is left out, so its count can be short.", "Energies are from the valence-band top, and states are counted down to −12 eV, or −17 for Bi 6s and Sn 5s. A shell may have gaps between its marks, so its centre is a mean and needn't be a level. Weight in a distant band can pull a mark far out, and the centre too.", "The shares of the highest filled and the lowest empty state are means over any states that are degenerate with them. Those within 0.3 eV can differ, since a flatter band nearby can outweigh that state.", "The rest of the states lies in shells that aren't named, such as most elements' outer s, or in no orbital, as between the atoms. Most metals' empty p shells aren't projected on, so their neighbours' counts and shares take in part of that weight.", "The empty d shell of Ca is projected on for the shares, and not for the counts.", "The d shell of Ca is wide enough to take in part of the neighbours' states, so its weight in the filled states can be too high.", "These states are calculated without spin–orbit coupling, which would split Bi 6p and Sn 5p.", "The remaining notes are on the crystal's structure and ground state.", "With spin–orbit coupling a gap in r²SCAN is usually too narrow, so it needn't be nearer the real one than the gap without."], "values": {"filled_shells": {"Bi 6s": {"electrons_per_atom": 1.8, "centre_eV": -8.32, "lower_mark_eV": -9.7, "upper_mark_eV": -0.7}, "Bi 6p": {"electrons_per_atom": 1.4, "centre_eV": -3.32, "lower_mark_eV": -4.5, "upper_mark_eV": -1.6}, "Sn 5s": {"electrons_per_atom": 0.7, "centre_eV": -6.11, "lower_mark_eV": -7.0, "upper_mark_eV": -5.6}, "Sn 5p": {"electrons_per_atom": 0.9, "centre_eV": -3.81, "lower_mark_eV": -4.5, "upper_mark_eV": -2.4}, "O 2p": {"electrons_per_atom": 5.1, "centre_eV": -2.25, "lower_mark_eV": -4.8, "upper_mark_eV": -0.7}}, "shares_within_0.3_eV_of_the_valence_band_top_percent": {"O 2p": 80, "Bi 6s": 14, "Bi 6p": 3, "Ca 3d": 1, "the rest": 2}, "shares_within_0.3_eV_of_the_conduction_band_bottom_percent": {"Bi 6p": 55, "O 2p": 18, "Ca 3d": 4, "Sn 5s": 3, "Sn 5p": 3, "Bi 6s": 1, "the rest": 17}, "shares_of_the_highest_filled_state_percent": {"O 2p": 81, "Bi 6s": 14, "Bi 6p": 1, "Ca 3d": 1, "the rest": 2}, "shares_of_the_lowest_empty_state_percent": {"Bi 6p": 53, "O 2p": 18, "Ca 3d": 5, "Sn 5s": 2, "Sn 5p": 2, "the rest": 19}}, "structure": {"cell": {"a": 5.89, "c": 14.804}, "sites": [["Ca", "3a", 0, 0, 0], ["Bi", "3a", 0, 0, 0.2175], ["Bi", "3a", 0, 0, 0.717], ["Sn", "3a", 0, 0, 0.5082], ["O", "9b", 0.0111, 0.4187, 0.7793], ["O", "9b", 0.033, 0.7551, 0.6069]], "relaxed_in": "r²SCAN", "starting_structure": "a calculated one from the Alexandria database"}, "ground_state": {"method": "r²SCAN", "program": "our DFT code", "energy_above_hull_meV_per_atom": 39, "magnetic_order": "none"}, "notes_on_the_results": {"notes": ["The remaining notes are on the crystal's structure and ground state.", "Without spin–orbit coupling, a wide gap in r²SCAN of an oxide of Bi is typically within about 10% of the measured edge of absorption."]}, "run_times": {"this_property": ["Our DFT code, r²SCAN single point with density of states, 2 runs (10 atoms, 5×5×5 k-mesh, 12×12×12 k-mesh for the density of states): 20 to 25 s each on 16 vCPUs (AMD EPYC).", "Of these, the runs added for the analysis of the shells (methods run: r²SCAN) used 5.3 vCPU-minutes.", "Of these, the runs added for the analysis of the band edges (methods run: r²SCAN) used 6.7 vCPU-minutes.", "A calculation may also rest on runs that weren't added for it."]}}